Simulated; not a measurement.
{"formula": "SmCuS2", "space_group": "P2_1/c", "property": "refractive index and optical absorption", "method": {"name": "r²SCAN by independent particles, moved to HSE06's gap, without excitons, local fields, phonons or spin–orbit coupling", "program": "our DFT code"}, "notes": ["The 4f electrons of Sm are held in the core, so every transition from or to them is missing, and the real crystal can absorb light below these onsets.", "The onsets share the error of HSE06's gap. In our tests on 80 compounds of Cu or Ag, HSE06 missed the measured gap by 0.35 eV on average, and was usually too narrow.", "The remaining notes are on the crystal's structure and ground state.", "Sm is calculated as trivalent, with its 4f electrons held in the core, so their moment and levels are left out. Its PAW file is pslibrary's, regenerated with an added f projector that was set by agreement with VASP.", "Sm's empty 4f level may really lie below the conduction band, and narrow the gap.", "r²SCAN puts Cu's and Ag's filled d levels too high, so such a compound's gap is typically 0.6 to 1.1 eV too narrow, and can close."], "caution": "Some of these results are doubtful; see the notes after them.", "structure": {"cell": {"a": 6.456, "b": 7.105, "c": 6.804, "beta": 97.62}, "sites": [["Sm", "4e", 0.1919, 0.0504, 0.3015], ["Cu", "4e", 0.4209, 0.6586, 0.4462], ["S", "4e", 0.0818, 0.726, 0.498], ["S", "4e", 0.4118, 0.1151, 0.7221]], "relaxed_in": "r²SCAN", "starting_structure": "a measured one from the Crystallography Open Database"}, "values": {"refractive_index_at_long_wavelengths": 2.8, "electronic_permittivity": 7.83, "refractive_index_at_589_nm": 3.15, "refractive_index_at_589_nm_by_polarisation": {"at 5° from a": 3.02, "along b": 3.21, "nearly perpendicular to the ab plane": 3.24}, "birefringence_at_long_wavelengths": 0.103, "birefringence_at_589_nm": 0.221, "abbe_number": null, "onset_of_direct_absorption_at_1_per_μm_eV": 2.16, "onset_above_band_gap_eV": 0.06, "onset_of_direct_absorption_at_10_per_μm_eV": 2.83, "direct_absorption_at_589_nm_per_μm": 0.27, "efficiency_of_an_ideal_solar_cell_0.5_μm_thick_by_direct_absorption_percent": 18.6}, "ground_state": {"method": "r²SCAN", "program": "our DFT code", "energy_above_hull_meV_per_atom": 0, "magnetic_order_without_4f_moments": "none"}, "notes_on_the_results": {"notes": ["Every transition is moved up by 0.69 eV, which makes the least direct gap 2.10 eV, as in HSE06. That is also its band gap.", "The transition across r²SCAN's least direct gap, at Γ, is allowed: its Kane energy 2|p|²/m is 1.18 eV, as a mean over polarisations.", "Some polarisation reaches 1 per μm at 2.11 eV, and at 2.66 eV all of them do, a spread of 0.55 eV. The first polarisation lies at 32° from c and the last at 25° from a, 90° apart.", "Up to 9 eV, the mean ε₂, smoothed, has peaks of 8.3 at 3.7 eV, 8.3 at 4.4 eV and 8.6 at 7.2 eV.", "Light of 589 nm lies above the direct gap, so the index there is the real part of a complex one, which we haven't tested and which can change fast with the wavelength. The mean index rises by 0.2781 from 656 to 486 nm, for an Abbe number of 7.8, which doesn't count, since the crystal absorbs at or near those wavelengths.", "Sunlight (AM1.5G) offers 12.4 mA/cm² above the band gap of 2.10 eV, of which a film 500 nm thick on a mirror, with no reflection at its front, absorbs 11.2. With only the radiative loss of a perfect absorber with that gap, a film's efficiency would be 18.6%.", "The remaining notes are on the crystal's structure and ground state.", "Learned potentials relaxed some other structures of this formula and put them higher, and DFT didn't calculate them, so one may still be lower."], "on_the_method": {"known_error": "We have no test with 4f electrons held in the core, and in our tests on 54 other crystals with direct gaps over 1.2 eV, it missed the refractive index measured below the gap by 3% on average."}}, "run_times": {"this_property": ["Our DFT code, HSE06 single point with band energies (16 atoms, 54 k-points, bands at 4 k-points): 4.3 min on 16 vCPUs (AMD EPYC).", "Our DFT code, r²SCAN single point with independent-particle optics, 2 runs (16 atoms, 60 k-points): 27 s (1 k-point for the optics, 43 empty bands) and 8.4 min (81 empty bands) on 4 vCPUs (AMD EPYC).", "Together these used 1.7 vCPU-hours."]}}